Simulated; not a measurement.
{"series": "Br crossing amorphous Ta–N", "what_changes": "the share of N", "about": "These values are gathered from the members' own records, and the series may have further members that aren't given here. A pair of members is compared in the methods that have both. The methods disagree on it if two put it in opposite orders, each by more than any stated margin, and it's otherwise too close to tell if one is within that margin. Signs are counted likewise. A percentage is null where the mean size is within the margin. Agreement between methods doesn't show that they're right.", "quantities": [{"quantity": "the solution energy at a cell's lowest site, from the element's gas (or diamond, or α-boron), in eV", "methods_and_checks": ["Plane-wave PAW DFT in VASP 6.6.1, as means over periodic cells of 100 to 120 atoms that learned potentials quenched. The learned potential PET-MAD-S 1.6 mapped the guest's sites and hops. r²SCAN chose among them, and relaxed the lowest site and the highest saddle. PBEsol and RPBE are single points on those structures, scaled to their own volumes of the host, and may themselves prefer others. No value includes vibrations, and the search can miss a lower site or chain. Between the cells of one glass, the activation energy of diffusion has a standard deviation of about 15%. The solution energy's is 0.06 eV for H in alloys and 0.2 eV in nitrides and carbides (of a typical 0.4 eV), 0.2 to 0.3 eV for N, O and F (about 10%), 0.3 to 0.4 eV for B, C and Cl (35 to 50%), and 0.2, 0.45 and 0.7 eV for He, S and Ar (about 20%). Br's is 0.7 eV, as large as its typical value. A smaller difference between two hosts may be chance. This sort of case hasn't been checked against measurements. For H in metallic glasses, the same calculation mostly gave barriers that were too high, by 30 to 80%, and too low a D."], "members": [{"member": "amorphous Ta₂N", "note": "Its record lists doubts.", "PBEsol": 0.0, "RPBE": 0.64}, {"member": "amorphous TaN", "note": "Its record lists doubts.", "r²SCAN": 0.2, "PBEsol": -0.08, "RPBE": 0.58}, {"member": "amorphous Ta₄N₅", "note": "The mean activation energies are over only 2 of the 3 cells. Its record lists doubts.", "PBEsol": -0.6, "RPBE": 0.25}]}, {"quantity": "the activation energy of permeation: the highest saddle on the lowest endless chain, from the element's gas (or diamond, or α-boron), in eV", "methods_and_checks": ["Plane-wave PAW DFT in VASP 6.6.1, as means over periodic cells of 100 to 120 atoms that learned potentials quenched. The learned potential PET-MAD-S 1.6 mapped the guest's sites and hops. r²SCAN chose among them, and relaxed the lowest site and the highest saddle. PBEsol and RPBE are single points on those structures, scaled to their own volumes of the host, and may themselves prefer others. No value includes vibrations, and the search can miss a lower site or chain. Between the cells of one glass, the activation energy of diffusion has a standard deviation of about 15%. The solution energy's is 0.06 eV for H in alloys and 0.2 eV in nitrides and carbides (of a typical 0.4 eV), 0.2 to 0.3 eV for N, O and F (about 10%), 0.3 to 0.4 eV for B, C and Cl (35 to 50%), and 0.2, 0.45 and 0.7 eV for He, S and Ar (about 20%). Br's is 0.7 eV, as large as its typical value. A smaller difference between two hosts may be chance. This sort of case hasn't been checked against measurements. For H in metallic glasses, the same calculation mostly gave barriers that were too high, by 30 to 80%, and too low a D."], "members": [{"member": "amorphous Ta₂N", "note": "Its record lists doubts.", "r²SCAN": 4.45, "PBEsol": 3.94, "RPBE": 4.54}, {"member": "amorphous TaN", "note": "Its record lists doubts.", "r²SCAN": 5.46, "PBEsol": 5.0, "RPBE": 5.49}, {"member": "amorphous Ta₄N₅", "note": "The mean activation energies are over only 2 of the 3 cells. Its record lists doubts.", "r²SCAN": 4.64, "PBEsol": 3.94, "RPBE": 4.72}], "agreement": {"margin": 0.05, "all methods": {"on_each_member's_sign": {"agree": 3, "disagree": 0}, "on_each_pair's_order": {"agree": 2, "disagree": 0, "too_close_to_tell": 1}}, "PBEsol against r²SCAN": {"on_each_member's_sign": {"agree": 3, "disagree": 0}, "on_each_pair's_order": {"agree": 2, "disagree": 0, "too_close_to_tell": 1}, "mean_difference": -0.557, "mean_absolute_difference_as_percent_of_the_mean_size": 11.5, "mean_absolute_difference_in_changes_between_members_as_percent_of_their_mean_size": 23.8}, "RPBE against r²SCAN": {"on_each_member's_sign": {"agree": 3, "disagree": 0}, "on_each_pair's_order": {"agree": 3, "disagree": 0}, "mean_difference": 0.0667, "mean_absolute_difference_as_percent_of_the_mean_size": 1.4, "mean_absolute_difference_in_changes_between_members_as_percent_of_their_mean_size": 5.9}}}, {"quantity": "the activation energy of diffusion: the highest saddle on the lowest endless chain, over the lowest site, in eV", "methods_and_checks": ["Plane-wave PAW DFT in VASP 6.6.1, as means over periodic cells of 100 to 120 atoms that learned potentials quenched. The learned potential PET-MAD-S 1.6 mapped the guest's sites and hops. r²SCAN chose among them, and relaxed the lowest site and the highest saddle. PBEsol and RPBE are single points on those structures, scaled to their own volumes of the host, and may themselves prefer others. No value includes vibrations, and the search can miss a lower site or chain. Between the cells of one glass, the activation energy of diffusion has a standard deviation of about 15%. The solution energy's is 0.06 eV for H in alloys and 0.2 eV in nitrides and carbides (of a typical 0.4 eV), 0.2 to 0.3 eV for N, O and F (about 10%), 0.3 to 0.4 eV for B, C and Cl (35 to 50%), and 0.2, 0.45 and 0.7 eV for He, S and Ar (about 20%). Br's is 0.7 eV, as large as its typical value. A smaller difference between two hosts may be chance. This sort of case hasn't been checked against measurements. For H in metallic glasses, the same calculation mostly gave barriers that were too high, by 30 to 80%, and too low a D."], "members": [{"member": "amorphous Ta₂N", "note": "Its record lists doubts.", "r²SCAN": 4.3, "PBEsol": 3.94, "RPBE": 3.91}, {"member": "amorphous TaN", "note": "Its record lists doubts.", "r²SCAN": 5.26, "PBEsol": 5.08, "RPBE": 4.91}, {"member": "amorphous Ta₄N₅", "note": "The mean activation energies are over only 2 of the 3 cells. Its record lists doubts.", "r²SCAN": 5.28, "PBEsol": 4.73, "RPBE": 4.72}], "agreement": {"margin": 0.05, "all methods": {"on_each_member's_sign": {"agree": 3, "disagree": 0}, "on_each_pair's_order": {"agree": 2, "disagree": 0, "too_close_to_tell": 1}}, "PBEsol against r²SCAN": {"on_each_member's_sign": {"agree": 3, "disagree": 0}, "on_each_pair's_order": {"agree": 2, "disagree": 0, "too_close_to_tell": 1}, "mean_difference": -0.363, "mean_absolute_difference_as_percent_of_the_mean_size": 7.3, "mean_absolute_difference_in_changes_between_members_as_percent_of_their_mean_size": 37.8}, "RPBE against r²SCAN": {"on_each_member's_sign": {"agree": 3, "disagree": 0}, "on_each_pair's_order": {"agree": 2, "disagree": 0, "too_close_to_tell": 1}, "mean_difference": -0.433, "mean_absolute_difference_as_percent_of_the_mean_size": 8.8, "mean_absolute_difference_in_changes_between_members_as_percent_of_their_mean_size": 21.4}}}]}